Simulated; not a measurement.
{"formula": "V11Mo", "space_group": "Immm", "property": "magnetic moments under pressure", "method": {"name": "r²SCAN, from cells of slightly less and more volume with the shape and atoms relaxed, at 0 K", "program": "dft", "known_error": "In our tests of r²SCAN on three strongly magnetic metals, the net moment's fall with pressure was within 12% of the measured one in two of them, but three times too small in YFe₂, and in 29 crystals whose d ln m/d ln V was 1 or more, another meta-GGA found no magnetic order in half, and typically differed by a factor of two in the rest."}, "caution": "The crystal's structure or ground state is in some doubt; see the notes after the results.", "values": {"log_moment_slope_with_log_volume": 13.9, "hydrostatic_bulk_modulus_GPa": 156}, "structure": {"cell": {"a": 4.23, "b": 6.016, "c": 12.781}, "sites": [["V", "2a", 0, 0, 0], ["V", "4h", 0, 0.2487, 0.5], ["V", "4i", 0, 0, 0.3282], ["V", "4j", 0.5, 0, 0.1668], ["V", "8l", 0, 0.2505, 0.1665], ["Mo", "2d", 0.5, 0, 0.5]], "relaxed_in": "r²SCAN", "starting_structure": "a guess, made by putting other elements into another crystal's structure, and relaxing or resizing it with learned potentials"}, "ground_state": {"method": "r²SCAN", "program": "dft", "energy_above_hull_meV_per_atom": 14, "magnetic_order": "ferrimagnetic"}, "notes_on_the_results": {"notes": ["With 2% less and more volume (steps of 0.02 in ln V), and the shape and atoms relaxed, in the same magnetic order, the pressure changes by +3.27 and −2.96 GPa, which is a bulk modulus of 156 GPa. Each 1% of volume changes a by 0.37%, b by 0.33% and c by 0.31%.", "The integral of the spin density's size, which is 0.45 μB per atom, changes by −29.89% when squeezed and by +25.52% when stretched, so d ln m/d ln V is 13.85. The net moment changes by −0.023 and −0.350 μB per formula unit.", "The remaining notes are on the crystal's structure and ground state.", "DFT often gives a metal weak moments that the real one lacks, so this one's may not be real."]}, "run_times": {"this_property": ["r²SCAN relaxation in a fixed cell, 7 runs (12 atoms, 540 k-points, spin-polarised): from 45 s to 2.1 min (both of those: 4 steps) on 16 vCPUs, summing to 10 min."]}}